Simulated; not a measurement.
{"formula": "Sr2NdTaO6", "space_group": "P2_1/c", "property": "point defect", "of": {"defect": "Ta on Nd's site"}, "method": {"name": "HSE06 supercell at one k-point, with the atoms held where r²SCAN left them after a search in PBEsol, and corrected for its size", "program": "VASP 6.6.1, with our DFT code for the band gap and the permittivities, and pydefect 0.10.1 for the correction"}, "notes": ["Charges from +2 to −4 were calculated, in a supercell of 80 atoms whose images lie 11.7 Å apart. There, at one mean-value k-point, away from Γ, VASP relaxed 27 defect structures with PBEsol, and then, with r²SCAN, the best at each charge that the defect held. A relaxation stops, often at its first step in the second functional, once it is predicted to gain under 4 meV more in the first or 8 meV in the second, and that gain is counted. One that runs out of steps may have up to 50 meV left. The size correction (after Kumagai and Oba) uses a static permittivity of 27 to 36 by axis.", "Where Ta has a partly filled d or f shell, its levels are less sure, since its structures and spins come from semilocal functionals, and a hybrid too can misplace such a shell.", "Each charge's spin was chosen at a k-point that splits degenerate levels, and in PBEsol unless another came close there, so a higher one may be the true one. Only the nearest neighbours are listed, so longer bonds may be left out.", "In such a compound of Ta, HSE06's gap may be too wide as well as too narrow, and the levels' depths err with it.", "The remaining notes are on the crystal's structure and ground state.", "Nd is calculated as trivalent, with its 4f electrons held in the core, so their moment and levels are left out. Its PAW file is pslibrary's, regenerated with an added f projector that was set by agreement with VASP.", "The gap in r²SCAN is usually too narrow, but the 4f levels that are left out, above all Pr's and Tb's, can really lie inside a wide gap, and make the real one narrower still.", "The ground state's values with spin–orbit coupling are our DFT code's without it, plus the changes that VASP finds in r²SCAN, since our DFT code can't add it with our PAW files that hold 4f electrons in the core."], "caution": "Some of these results are doubtful; see the notes after them.", "values": {"host_band_gap_eV": 5.27, "stable_charges": null, "transition_levels": [{"charges": "+2/+1", "above_valence_band_eV": null, "below_conduction_band_eV": null}, {"charges": "+1/-1", "above_valence_band_eV": null, "below_conduction_band_eV": null}]}, "structure": {"cell": {"a": 5.871, "b": 6.015, "c": 10.203, "beta": 124.82}, "sites": [["Sr", "4e", 0.2604, 0.0443, 0.7487], ["Nd", "2a", 0, 0, 0], ["Ta", "2d", 0.5, 0, 0.5], ["O", "4e", 0.1772, 0.0352, 0.2722], ["O", "4e", 0.2735, 0.6863, 0.0469], ["O", "4e", 0.3732, 0.2729, 0.555]], "relaxed_in": "r²SCAN", "starting_structure": "a measured one from the Crystallography Open Database"}, "ground_state": {"method": "r²SCAN", "program": "our DFT code", "energy_above_hull_meV_per_atom": 0, "magnetic_order_without_4f_moments": "none"}, "notes_on_the_results": {"notes": ["VASP then ran HSE06 on six of the defect's structures and on the perfect cell, with the atoms held. Those are the states that were stable in r²SCAN or might become so, with any other spin that lay lowest in PBEsol but that neither of the two could hold, and the hybrid hasn't tested any other charge. The valence-band top is the perfect cell's highest level, moved by r²SCAN's step from its k-point to the true top, and the gap of 5.3 eV is HSE06's by our DFT code. These values leave out spin–orbit coupling, which narrows the ground state's gap by 0.06 eV. The 4f electrons of Nd are held in the core, so any band edge, level or trapping that they would bring is left out.", "As the Fermi level rises through the gap, the defect's charge seems to go from +2 to +1, then −1. (+2/+1) isn't settled: at a charge of +1, the study in r²SCAN, with self-interaction taken out, traps its electron, and the hybrid binds it less than that study does, and by under 0.6 eV if at all, on a structure from that study. Whatever that state's energy, the charges +2 and 0 cross 4.89 eV above the valence-band top and 0.38 eV below the conduction-band bottom. (+1/−1) isn't settled: at a charge of +1, the study in r²SCAN, with self-interaction taken out, traps its electron, and the hybrid binds it less than that study does, and by under 0.6 eV if at all, on a structure from that study. The charge of −1 may not be stable at all, since the state at a charge of +1 may lie lower.", "Counting from the valence-band top, the study from r²SCAN's energies, in the same gap, has (+2/+1) at 4.46 eV; (+1/−1) unsettled at 5.05 eV. That study's energy at a charge of +1 isn't plain r²SCAN's, whose self-interaction tends to spread a carrier. The trapped electron's energy is taken from its orbital, as calculated in the same structure without that carrier.", "At a charge of +2, it has 6 O at 2.00 to 2.06 Å, where Nd had 6 O at 2.35 Å. At a charge of −1, with three unpaired electrons and 56% of the atoms' spin on one Ta, it has 6 O at 2.14 to 2.19 Å, where Nd had 6 O at 2.35 Å.", "At a charge of 0, HSE06 leaves a force of 0.7 eV/Å, net of any in the perfect cell, on an atom of a localised state that misses being stable by 0.03 eV, so that state might gain up to some tenths of an eV by relaxing. With self-interaction taken out, the study in r²SCAN traps an electron 0.82 eV from the conduction-band bottom, at a charge of +1. Methods can differ by half an eV or more on such a carrier, even on one structure.", "These further numbers aren't settled. A state at a charge of +1 isn't counted, since a carrier is bound less than in r²SCAN with its self-interaction taken out. If it is counted, then by HSE06's own states, at +2, +1, 0, −1 and −2, (+2/+1) lies 0.51 eV below the conduction-band bottom, and (+1/−1) lies 0.28 eV below the conduction-band bottom."], "on_the_method": {"known_error": "This sort of defect wasn't checked systematically, but donors' levels deeper than 0.1 eV were 0.3 eV from measured ones on average, and anion vacancies' 0.5 eV."}}, "run_times": {"this_property": ["Our DFT code, r²SCAN single point (20 atoms, 36 k-points): 9 s on 4 vCPUs (Intel Xeon 6975P-C).", "Our DFT code, HSE06 single point with band energies (20 atoms, 24 k-points, bands at 4 k-points): 97 s on 16 vCPUs (AMD EPYC).", "Our DFT code, r²SCAN single point with band energies (20 atoms, 64 k-points, bands at 4 k-points): 29 s on 4 vCPUs (AMD EPYC).", "Our DFT code, r²SCAN DFPT Γ-point phonons, permittivity and Born charges with their ground state (20 atoms, 36 k-points, 144-point k-mesh for the field's response in a reduced basis): 9.6 min on 16 vCPUs (AMD EPYC).", "pydefect, finite-size charge corrections, 38 runs: 1 to 3 s each on 4 vCPUs, summing to 84 s.", "Its runs, timed or not, include those on the perfect crystal, and the semilocal search for the defect's structures."]}}